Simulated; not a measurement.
{"material": "amorphous GeO₂", "defect": "interstitial Ti", "method": "These results are calculated by density functional theory, in the hybrid HSE06 unless a key names another functional. The film is modelled by 6 periodic cells, with no surface, which were chosen from 11 for a low energy and a wide gap. First the learned potential PET-MAD-S 1.6 quenched them from the melt at about 60 K/ps, with springs to keep hot anions from pairing. r²SCAN then aged each by keeping whichever of over 100 local disturbances lowered it, and r²SCAN+rVV10 relaxed it to zero stress. Plain r²SCAN then relaxed its atoms once more. Each site is a random hollow of a cell. The film only relaxes about the defect, and isn't melted or annealed with it, so an impurity that was there during growth may be bonded otherwise. The search can move the defect by a bond or more, and to another place at each charge. Our plane-wave PAW DFT code relaxed each charge at fixed volume and spin, first in r²SCAN (500 eV) from distorted starts and from the neighbouring charges' structures, and then in HSE06 (450 eV) from the best of those, at the k-point (¼, ¼, ¼), with Γ too for the band edges. Spin–orbit coupling and zero-point motion are left out. Charged cells have Kumagai and Oba's correction, and vertical levels that of Gake et al., both in our own code, with the film's dielectric constants from perturbation theory in r²SCAN, at Γ in one to three of its cells. A carrier that is trapped away from the defect gets a point charge of its own, even in a neutral cell. Where such a neutral has one pair and no spin, the defect's point charge is shifted by the dipole of the ions' moves. With a distant carrier the correction is rough, and can be off by more than the error stated below.", "known_error": "In our tests, mostly on vacancies, H and main-group guests in oxides and nitrides, a site's thermodynamic level in HSE06 moved by 0.05 eV in VASP at the same structures (root mean square), by 0.2 in a cell four times as large, and by 0.2 with 60% more starts, which moved a mean of six sites by 0.1. Most hardly moved, and a few by 1 eV or more. Those starts moved HSE06's vertical levels by 0.4 eV, and formation energies in both HSE06 and r²SCAN by 0.2, apart from two sites in Si₃N₄. Where we compared them, HSE06's gaps of such cells lay from about 1.5 eV under measured ones (SiO₂ and AlN) to about 1 over (Nb₂O₅), so whether a level near an edge is in a real film's gap isn't settled.", "check_against_measurements": "In HSE06, eleven vertical levels in amorphous oxides were 0.9 eV from measured absorption, photoemission and detrapping energies (root mean square), which misses our bar of 0.6, though an absorption also has the attraction that these leave out. The error in a change was 1.2 eV, against 2.1 for predicting none. HSE06's thermodynamic levels in two silicate glasses failed against redox potentials in melts: under 80% of pairs were in order, and changes were worse than predicting none. A melt compensates each charge and these cells don't, and the errors follow the defect's charge, by about 1 eV for each unit.", "definitions": "A level is the Fermi level at which two relaxed charges are equal in energy, whatever barrier lies between them. A vertical level keeps the atoms of its first charge, and has no attraction between electron and hole. Each method's edges are its own highest filled and lowest empty levels of the same cell with nothing added. They can be tail states, and they and the film's own traps can lie on the miscoordinated atoms that a fast quench leaves. U is the level at which a charge gains an electron less that at which it loses one. It is given only at sites where every carrier is on or beside the defect, and the spin on the Ti changes in both steps with no bond between anions made or broken, so its mean needn't be the difference of the mean levels. A carrier counts as spread if under about half of it lies in a sphere of 15 atoms' volume. So small a cell can't hold a shallow, hydrogen-like state. A state with no unpaired electron is spin-restricted. Each method has its own state of each charge, which is the lowest that it found before any correction, except that one with a spread carrier has to be 0.7 eV lower to count, and one with a carrier trapped elsewhere 0.5 eV. Charges that weren't tried can be lower, as the film itself can trap further carriers. A bond is any contact within 0.45 Å of the covalent radii's sum that no third atom bridges at over 80°. But two cations, or two anions, that have two N or O neighbours in common count as bonded only if they share a filled orbital near the gap. Formation energies have the Fermi level at the method's own valence edge, and exchange atoms with ω-Ti. They leave out what the glass itself gained, where undoing the defect shows a gain. If the Ti held all the change, its formal valence would be the charge. An atom's spin or share is that in its Voronoi cell. Where a state lists contacts between the film's cations, two that have an N or O neighbour in common appear only if they share a filled orbital near the gap. A real bond can be missing from that list.", "charges_tried": ["+2", "+1", "0"], "charges_left_out_as_too_large_for_the_cell": ["+4", "+3"], "site": "2 of 6", "place_angstrom": [7.95, 12.52, 3.59], "the_host_cells_atoms_by_number_of_bonds_in_r2scan": {"Ge": {"4": 36}, "O": {"2": 72}}, "structure_before_relaxing_made_from_the_r2scan_host": {"lattice_angstrom": [[11.994, -0.055, -0.457], [-0.064, 13.009, -0.021], [-0.457, 0.013, 11.754]], "positions_angstrom": {"Ge1": [7.3, 2.34, 7.74], "Ge2": [1.09, 11.44, 0.11], "Ge3": [5.47, 3.15, 1.85], "Ge4": [3.83, 7.28, 7.82], "Ge5": [9.53, 8.63, 2.75], "Ge6": [8.11, 8.25, 7.25], "Ge7": [3.83, 7.45, 4.79], "Ge8": [6.72, 4.62, 4.1], "Ge9": [0.98, 6.2, 7.11], "Ge10": [3.81, 0.71, 3.23], "Ge11": [1.48, 1.6, 10.77], "Ge12": [1.47, 12.85, 5.11], "Ge13": [7.43, 9.04, 10.18], "Ge14": [3.12, 9.73, 11.31], "Ge15": [3.67, 4.79, 3.41], "Ge16": [11.74, 3.31, 0.39], "Ge17": [9.01, 2.86, 5.45], "Ge18": [10.55, 12.72, -0.31], "Ge19": [7.4, 6.18, 11.47], "Ge20": [8.37, 11.04, 0.94], "Ge21": [4.8, 7.33, 10.65], "Ge22": [1.98, 1.33, 7.74], "Ge23": [4.63, 1.23, 11.28], "Ge24": [10.37, 5.74, 1.64], "Ge25": [10.98, 8.35, 5.73], "Ge26": [3.99, 10.48, 8.29], "Ge27": [5.05, 0.28, 8.36], "Ge28": [9.55, 2.2, 9.81], "Ge29": [11.16, 3.31, 3.51], "Ge30": [7.72, 5.34, 8.5], "Ge31": [1.89, 3.65, 5.6], "Ge32": [5.19, 11.58, 1.57], "Ge33": [1.78, 9.92, 6.02], "Ge34": [0.87, 13.34, 2.28], "Ge35": [10.55, 4.41, 7.74], "Ge36": [6.94, 7.78, 4.35], "O37": [7.86, 2.24, 9.4], "O38": [2.5, 1.13, 2.12], "O39": [5.7, 6.48, 11.89], "O40": [-1.41, 2.97, 9.07], "O41": [10.24, 8.97, 4.3], "O42": [6.8, 4.12, 2.42], "O43": [7.4, 3.29, 4.96], "O44": [4.49, 12.12, 3.08], "O45": [7.03, 4.07, 7.52], "O46": [4.67, 12.85, 0.51], "O47": [6.0, 2.44, 0.37], "O48": [1.86, 9.96, -0.32], "O49": [9.89, 4.22, 6.12], "O50": [8.22, 7.65, 10.91], "O51": [9.85, 2.27, 4.05], "O52": [0.22, 9.52, 6.7], "O53": [3.33, 0.41, 8.34], "O54": [7.82, 8.27, 2.91], "O55": [1.02, 1.81, 9.09], "O56": [7.39, 8.74, 5.74], "O57": [11.37, 11.22, -0.68], "O58": [2.59, 8.61, 5.21], "O59": [0.21, 3.27, 5.37], "O60": [2.58, 3.56, 4.01], "O61": [3.15, 2.06, 10.89], "O62": [9.46, 5.46, 8.6], "O63": [4.46, 10.11, 1.01], "O64": [5.26, 8.08, 3.99], "O65": [5.27, 11.62, 7.91], "O66": [11.98, 2.78, 2.06], "O67": [4.09, 4.27, 1.8], "O68": [0.99, 0.32, 6.7], "O69": [3.06, 6.42, 3.59], "O70": [5.6, 0.65, 9.97], "O71": [11.61, 5.08, 0.57], "O72": [0.65, 2.89, 11.63], "O73": [2.58, 10.77, 7.31], "O74": [4.51, 8.89, 7.85], "O75": [4.41, 6.71, 6.28], "O76": [2.59, 2.71, 6.87], "O77": [0.31, 13.44, 3.92], "O78": [5.04, 4.74, 4.51], "O79": [6.9, 11.31, 1.81], "O80": [9.74, 2.93, 11.39], "O81": [2.06, 7.32, 7.94], "O82": [3.62, 10.73, 9.97], "O83": [7.93, 9.41, 8.55], "O84": [9.83, 8.08, 7.01], "O85": [5.72, 8.79, 10.31], "O86": [9.55, 10.11, 1.82], "O87": [4.5, 6.4, 9.18], "O88": [2.08, 5.3, 6.12], "O89": [3.26, 7.99, 11.12], "O90": [7.21, 6.86, 7.81], "O91": [7.19, 5.08, 10.13], "O92": [11.65, 13.74, 0.64], "O93": [10.46, 4.89, 3.18], "O94": [1.53, 11.14, 4.8], "O95": [1.25, 11.67, 1.85], "O96": [-2.0, 0.58, 10.39], "O97": [11.81, 6.82, 5.54], "O98": [8.61, 1.74, 6.73], "O99": [5.07, 1.9, 3.04], "O100": [8.75, 5.49, 1.02], "O101": [12.15, 5.08, 7.77], "O102": [1.73, 12.87, -0.7], "O103": [9.11, 12.6, 0.67], "O104": [3.1, 0.61, 4.83], "O105": [7.48, 6.12, 4.56], "O106": [7.74, 10.5, 11.05], "O107": [5.89, 1.41, 7.34], "O108": [10.54, 7.45, 1.95], "Ti109": [7.95, 12.52, 3.59]}}, "gap_in_hse06_ev": 5.3, "gap_in_r2scan_ev": 4.03, "levels": [{"charges": "+2/+1", "above_valence_edge_in_hse06_ev": null, "below_conduction_edge_in_hse06_ev": null, "notes_on_hse06": ["Here there is no value, as our model of point charges can't reliably place the carriers of charge +1."]}, {"charges": "+1/0", "above_valence_edge_in_hse06_ev": null, "below_conduction_edge_in_hse06_ev": null, "notes_on_hse06": ["Here there is no value, as our model of point charges can't reliably place the carriers of charge +1."]}, {"charges": "+2/0", "above_valence_edge_in_hse06_ev": 3.74, "below_conduction_edge_in_hse06_ev": 1.56, "above_valence_edge_in_r2scan_ev": 2.69, "notes_on_hse06": ["Here a carrier lies mainly on the film's atoms beyond the defect's first neighbours at charge 0, in a trap that the film has anyway or that the defect made."]}], "states_in_hse06": [{"charge": "+2", "unpaired_electrons": 2, "carriers": "on or beside the defect", "lowest_of_the_charges_tried_at_fermi_levels": "unknown, as one charge has no reliable energy", "formation_energy_in_r2scan_ev": -6.24, "correction_included_in_hse06_ev": 1.44, "bonds_of_the_added_Ti": "O at 2.18, O at 2.21, O at 2.22, O at 2.32, O at 2.33 Å", "atoms_with_most_spin": [{"atom": "Ti109", "spin": 1.8}], "unpaired_electrons_tried_in_either_method": [0, 2], "starts": {"HSE06": 1, "r²SCAN": 14}, "largest_force_ev_per_angstrom": 0.027, "relaxed_positions_of_atoms_that_moved_over_0.15_angstrom": {"Ge19": [7.4, 6.39, 11.48], "O37": [7.9, 2.41, 9.52], "O42": [6.87, 3.97, 2.4], "O45": [6.92, 4.11, 7.65], "O46": [4.81, 12.88, 0.56], "O61": [3.14, 2.06, 11.05], "O62": [9.46, 5.36, 8.71], "O98": [8.62, 1.84, 6.91], "O100": [8.77, 5.37, 0.84], "Ti109": [7.95, 16.43, -0.19]}}, {"charge": "+1", "unpaired_electrons": 1, "carriers": "some trapped elsewhere in the film", "lowest_of_the_charges_tried_at_fermi_levels": "unknown, as one charge has no reliable energy", "bonds_of_the_added_Ti": "O at 1.71, O at 1.91, O at 2.02, O at 2.13, O at 2.23, O at 2.27 Å", "atoms_with_most_spin": [{"atom": "Ge32", "spin": 0.51, "from_the_added_atom_angstrom": 5.6, "bonds": "O at 1.77, O at 1.77, O at 1.79 Å"}, {"atom": "O63", "spin": 0.11, "from_the_added_atom_angstrom": 7.0, "bonds": "Ge at 1.74, Ge at 1.77 Å"}], "other_minima": [{"uncorrected_energy_over_this_in_hse06_ev": 0.2, "unpaired_electrons": 1}, {"uncorrected_energy_over_this_in_hse06_ev": 0.86, "unpaired_electrons": 1, "carriers": "some spread over the cell"}], "unpaired_electrons_tried_in_either_method": [1, 3], "starts": {"HSE06": 3, "r²SCAN": 20}, "largest_force_ev_per_angstrom": 0.026, "relaxed_positions_of_atoms_that_moved_over_0.15_angstrom": {"Ge2": [0.8, 11.25, -0.01], "Ge5": [9.79, 8.64, 2.85], "Ge6": [8.24, 8.39, 7.31], "Ge9": [0.98, 5.95, 7.3], "Ge11": [1.3, 1.48, 10.74], "Ge13": [7.54, 9.38, 10.2], "Ge14": [2.95, 9.81, 11.2], "Ge16": [11.51, 3.2, 0.35], "Ge17": [8.92, 2.61, 5.47], "Ge18": [9.72, 11.96, -0.5], "Ge19": [7.53, 6.44, 11.42], "Ge20": [8.42, 11.38, 2.4], "Ge21": [4.94, 7.6, 10.61], "Ge23": [4.48, 1.21, 11.32], "Ge25": [11.13, 8.28, 5.95], "Ge28": [9.31, 1.9, 9.88], "Ge29": [11.05, 3.41, 3.57], "Ge30": [7.92, 5.39, 8.48], "Ge33": [1.88, 9.96, 5.91], "Ge34": [1.0, 13.01, 2.11], "Ge35": [10.62, 4.05, 7.76], "Ge36": [7.14, 7.73, 4.37], "O37": [7.66, 2.12, 9.42], "O38": [2.48, 0.98, 2.08], "O39": [5.84, 6.72, 11.82], "O40": [-1.6, 2.66, 9.16], "O41": [10.51, 8.78, 4.43], "O46": [4.62, 12.96, 0.7], "O47": [5.86, 2.48, 0.31], "O48": [1.66, 9.91, -0.64], "O49": [10.06, 3.77, 6.1], "O50": [8.3, 7.94, 10.89], "O52": [0.55, 9.28, 6.78], "O54": [8.08, 8.23, 3.0], "O55": [0.89, 1.72, 9.07], "O56": [7.57, 8.73, 5.74], "O57": [11.1, 10.91, -0.7], "O58": [2.83, 8.81, 5.03], "O59": [0.27, 3.08, 5.17], "O61": [2.96, 1.94, 10.9], "O62": [9.66, 5.32, 8.43], "O63": [4.08, 10.23, 0.98], "O64": [5.46, 8.01, 4.02], "O66": [11.32, 2.56, 2.03], "O68": [0.85, 0.4, 6.62], "O70": [5.42, 0.61, 10.01], "O71": [11.56, 4.93, 0.63], "O72": [0.44, 2.68, 11.72], "O73": [2.68, 10.96, 7.07], "O74": [4.3, 8.93, 7.9], "O77": [0.23, 13.3, 3.73], "O79": [9.54, 12.52, 3.48], "O80": [9.55, 2.72, 11.41], "O81": [2.09, 6.98, 8.16], "O82": [3.47, 10.85, 9.89], "O83": [7.88, 9.59, 8.51], "O84": [9.98, 8.45, 7.22], "O85": [5.82, 9.12, 10.39], "O86": [9.75, 10.17, 2.06], "O87": [4.75, 6.57, 9.19], "O88": [1.94, 5.28, 6.01], "O89": [3.32, 8.11, 10.98], "O90": [7.46, 6.91, 7.8], "O91": [7.49, 5.25, 10.15], "O92": [11.46, 13.32, 0.91], "O94": [1.31, 11.14, 4.76], "O95": [1.25, 11.35, 1.69], "O96": [-2.43, 0.25, 10.51], "O97": [11.63, 6.61, 6.02], "O98": [8.41, 1.56, 6.75], "O100": [8.8, 5.71, 1.01], "O101": [12.28, 4.57, 7.77], "O102": [1.38, 12.83, -0.58], "O103": [9.14, 12.68, 1.05], "O104": [2.93, 0.62, 4.76], "O106": [7.91, 10.88, 11.0], "O107": [5.68, 1.57, 7.39], "O108": [10.76, 7.47, 1.95], "Ti109": [10.31, 13.6, 2.41]}}, {"charge": "0", "unpaired_electrons": 2, "carriers": "some trapped elsewhere in the film", "lowest_of_the_charges_tried_at_fermi_levels": "unknown, as one charge has no reliable energy", "formation_energy_in_r2scan_ev": -0.86, "correction_included_in_hse06_ev": 0.12, "bonds_of_the_added_Ti": "O at 1.80, O at 1.99, O at 2.15, O at 2.26, O at 2.32, O at 2.36 Å", "atoms_with_most_spin": [{"atom": "Ti109", "spin": 0.95}, {"atom": "Ge32", "spin": 0.35, "from_the_added_atom_angstrom": 5.4, "bonds": "O at 1.80, O at 1.81, O at 1.82 Å"}, {"atom": "Ge20", "spin": 0.25, "from_the_added_atom_angstrom": 2.9, "bonds": "O at 1.82, O at 1.85, O at 1.93 Å"}], "unpaired_electrons_tried_in_either_method": [0, 2, 4], "starts": {"HSE06": 2, "r²SCAN": 20}, "largest_force_ev_per_angstrom": 0.016, "relaxed_positions_of_atoms_that_moved_over_0.15_angstrom": {"Ge2": [0.82, 11.32, -0.02], "Ge5": [9.72, 8.66, 2.78], "Ge9": [1.01, 6.0, 7.28], "Ge11": [1.32, 1.52, 10.73], "Ge13": [7.55, 9.32, 10.12], "Ge14": [3.0, 9.86, 11.27], "Ge16": [11.56, 3.18, 0.39], "Ge17": [8.94, 2.69, 5.51], "Ge18": [9.73, 11.93, -0.61], "Ge19": [7.5, 6.43, 11.42], "Ge20": [8.34, 11.45, 2.25], "Ge21": [4.92, 7.61, 10.63], "Ge25": [11.12, 8.26, 5.85], "Ge28": [9.35, 1.91, 9.9], "Ge29": [11.09, 3.47, 3.59], "Ge34": [0.94, 13.1, 2.14], "Ge35": [10.6, 4.12, 7.83], "Ge36": [7.1, 7.73, 4.32], "O37": [7.7, 2.16, 9.45], "O39": [5.83, 6.76, 11.86], "O40": [-1.56, 2.7, 9.2], "O41": [10.43, 8.77, 4.36], "O46": [4.65, 13.01, 0.75], "O47": [5.85, 2.54, 0.29], "O48": [1.71, 9.96, -0.58], "O49": [9.99, 3.91, 6.19], "O50": [8.3, 7.89, 10.84], "O52": [0.42, 9.37, 6.74], "O54": [8.02, 8.21, 2.92], "O56": [7.55, 8.71, 5.68], "O57": [11.14, 10.93, -0.77], "O58": [2.77, 8.75, 5.13], "O61": [2.99, 1.96, 10.88], "O62": [9.6, 5.34, 8.56], "O63": [4.18, 10.29, 1.02], "O64": [5.41, 8.02, 4.0], "O66": [11.45, 2.64, 2.09], "O70": [5.44, 0.61, 10.03], "O71": [11.55, 4.94, 0.6], "O72": [0.48, 2.74, 11.69], "O73": [2.64, 10.91, 7.16], "O74": [4.36, 8.94, 7.91], "O77": [0.26, 13.34, 3.79], "O79": [9.16, 12.61, 3.38], "O80": [9.58, 2.7, 11.44], "O81": [2.08, 7.09, 8.12], "O82": [3.53, 10.86, 9.93], "O83": [7.91, 9.52, 8.43], "O84": [9.96, 8.24, 7.14], "O85": [5.84, 9.08, 10.33], "O86": [9.68, 10.2, 2.01], "O87": [4.69, 6.57, 9.22], "O89": [3.33, 8.15, 11.03], "O90": [7.4, 6.86, 7.75], "O91": [7.35, 5.25, 10.15], "O92": [11.49, 13.48, 0.84], "O93": [10.48, 5.04, 3.22], "O95": [1.21, 11.44, 1.69], "O96": [-2.4, 0.25, 10.43], "O97": [11.76, 6.64, 5.83], "O98": [8.45, 1.61, 6.77], "O100": [8.8, 5.68, 0.99], "O101": [12.24, 4.71, 7.82], "O102": [1.41, 12.84, -0.71], "O103": [9.08, 12.6, 0.89], "O106": [7.94, 10.84, 10.83], "O107": [5.72, 1.54, 7.41], "O108": [10.7, 7.5, 1.88], "Ti109": [10.23, 13.65, 2.38]}}]}